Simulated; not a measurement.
{"material": "amorphous SiO₂/largely crystalline HfO₂ with an oxide layer of 50% Nb and 50% Sc", "family": "dipole layers between amorphous silica and largely crystalline hafnia", "design": {"dopant": "Sc", "codopant": "Nb", "share": 50}, "added_cations_1e14_per_cm2": {"Nb": 3.63, "Sc": 3.63}, "method": "Learned potentials made this structure. NEP89 quenched the two films, and PET-MAD relaxed them, and then, with every mass set to 25 u, melted the middle of the stack at 5000 K, held it at 3200 K for 4.5 ps, cooled it to 1400 K in 9 ps and then to 100 K, and relaxed it. r²SCAN at 500 eV (PAW, Γ point, dipole correction) then relaxed it for up to 12 steps, towards 0.12 eV/Å. Atoms tagged 0 stayed where the potentials put them, and those tagged 2 moved as one body. The undoped stacks' and crystalline oxides' values were calculated beforehand in the DFT code, with the same PAW files. A threshold shift is the vacuum step of a blank, which is the same stack with a layer of HfO₂, less this stack's.", "check_against_measurements": "This method missed its check: for six elements, differences between mean shifts were 0.32 V off, where 0.25 was allowed and predicting no change gives 0.44. That supports a large change's direction, and not its size. The other quantities are unchecked. No measured shift was compared for Nb. Measured with Sc alone, in other stacks: −0.05 V for a whole film of its oxide, with fixed charge taken out (Adachi et al., ECS Transactions 11(4), 157, 2007).", "limits": "There is no silicon channel, gate metal or fixed charge, and the layer was put at the interface by hand. The potentials have no explicit long-range electrostatics. PET-MAD's energies favour large dipoles more than r²SCAN's do, so it probably exaggerates differences between layers. The slab's free faces can set its gap. The melt's height is fixed by an assumed volume for each oxide, which the added thickness mostly repeats.", "note": "This is one small glass. Its step scatters from glass to glass by 0.6 to 1.2 V, depending on the layer, so only the mean of many is a prediction. A state's shares are as the DFT code divides it among the atoms, and another division would give other shares.", "zero_of_the_shifts": "The blank only adds HfO₂ to HfO₂, which should shift nothing, yet its vacuum step lies 0.26 ± 0.05 V from that of the stack with no layer, for an unknown cause. So the zero of these shifts is unsure by about that much, and those from the blank were mostly more negative than the measured ones. This layer's mean shift is negative from the blank and positive from the stack with no layer, so the calculation doesn't show which way it moves a threshold.", "threshold_shift_of_all_cells_V": {"mean": -0.1, "standard_error": 0.065, "cells": 128, "mean_from_the_stack_with_no_layer": 0.164}, "r2SCAN": {"vacuum_step_hafnia_less_silica_eV": -1.963, "slab_gap_eV": 3.639, "highest_filled_state_shares": {"O": 0.96, "Si": 0.03, "Hf": 0.0, "Nb": 0.0, "Sc": 0.0}, "lowest_empty_state_shares": {"O": 0.33, "Si": 0.01, "Hf": 0.01, "Nb": 0.58, "Sc": 0.06}, "threshold_shift_V": 0.625, "largest_force_left_eV_per_angstrom": 0.104, "dopants": {"Nb": {"effective_coordination_number": 4.45, "oxygen_bond_angstrom": 1.909, "share_of_its_oxygens_on_Si": 0.28, "share_of_its_oxygens_on_Hf": 0.39}, "Sc": {"effective_coordination_number": 4.74, "oxygen_bond_angstrom": 2.038, "share_of_its_oxygens_on_Si": 0.29, "share_of_its_oxygens_on_Hf": 0.35}}, "Si_O_Si_bridges": 44, "oxygens_on_one_Si": 8, "O_O_bonds": 0}, "structure_from_the_learned_potentials": {"cell_angstrom": [10.5, 10.5, 30.0], "elements": "O Si O O O O Si O O O Si O O O Si O O Si O Si O Si O O O Si O Si Si O Si Si O O O O Si O O O O O Si O O O O O Si Si Si Si O O O O O O O O Si O O Si Si Si O O Si O Si O Hf O O O Hf Hf Hf O O O Hf Hf O O O Hf Hf O O Hf O O O O Hf O O Hf Hf Hf O O O O O O Hf O Hf O O O O O Hf O Hf Hf O Hf O Hf O O O O O O Hf O Hf O O O O O Hf Hf O O O O Nb O Nb Sc Sc O O O O O O O O O Nb O O O O O Sc Nb O Sc", "tags": "101011110110010110111010100010111101110000100001001010100100000101101100222222211122122112121111122112221122211121212121212121212211221212111211111111111111111111111111", "positions_angstrom": [[4.737, 1.616, 13.641], [9.276, 6.598, 9.165], [1.247, 10.172, 10.424], [2.996, 5.014, 5.448], [4.304, 3.201, 11.655], [5.389, 7.759, 11.742], [9.476, 4.151, 13.242], [7.93, 7.98, 12.502], [1.563, 6.036, 7.179], [8.722, 6.273, 10.644], [0.107, 0.507, 11.286], [9.256, 2.443, 7.732], [2.486, 1.594, 9.172], [6.188, 9.693, 13.445], [8.118, 1.306, 7.621], [9.052, 0.759, 10.823], [3.971, 5.627, 12.459], [5.619, 5.34, 8.719], [2.145, 0.984, 14.528], [2.73, 0.314, 10.146], [6.346, 1.594, 11.459], [3.418, 9.474, 7.702], [3.487, 2.341, 15.923], [8.483, 7.932, 8.646], [4.483, 10.313, 15.416], [4.455, 5.193, 6.151], [5.246, 6.572, 5.788], [1.819, 4.564, 6.515], [5.898, 9.551, 15.047], [4.248, 5.209, 7.808], [3.749, 1.132, 14.843], [0.738, 3.467, 10.695], [2.491, 3.66, 13.589], [10.02, 3.939, 11.705], [0.328, 7.123, 9.111], [6.746, 5.657, 12.362], [6.58, 8.808, 12.133], [2.035, 4.353, 11.091], [0.644, 3.569, 9.019], [4.739, 2.2, 7.865], [10.146, 8.079, 6.737], [4.772, 8.794, 7.126], [8.182, 6.42, 12.171], [6.522, 4.073, 8.2], [7.016, 1.912, 6.587], [3.622, 9.763, 9.304], [6.17, 6.789, 8.246], [6.9, 9.725, 10.843], [5.922, 2.996, 7.109], [5.887, 7.631, 6.873], [7.43, 0.736, 10.559], [8.675, 8.676, 7.221], [0.046, 10.247, 12.679], [8.685, 10.321, 7.27], [0.869, 1.95, 11.252], [0.257, 4.085, 6.412], [2.465, 3.141, 7.036], [10.489, 3.916, 14.564], [2.119, 8.528, 7.555], [7.323, 1.287, 9.036], [10.026, 3.853, 7.866], [3.101, 0.407, 6.969], [5.366, 3.873, 5.849], [5.325, 6.13, 11.728], [0.922, 7.451, 7.618], [4.811, 1.719, 12.0], [2.507, 4.602, 16.168], [9.201, 5.213, 8.266], [3.182, 4.216, 12.231], [5.293, 5.45, 10.262], [3.167, 1.871, 7.717], [7.318, 8.254, 6.383], [9.817, 2.418, 23.023], [8.462, 9.421, 24.483], [3.212, 5.917, 24.493], [8.462, 5.917, 24.485], [9.83, 5.916, 23.016], [7.161, 4.165, 24.122], [9.83, 9.419, 23.014], [9.561, 5.873, 20.837], [4.305, 0.61, 18.92], [0.071, 5.92, 17.089], [1.915, 7.667, 24.123], [7.167, 7.668, 24.114], [9.368, 0.904, 18.716], [8.404, 0.681, 22.533], [6.012, 2.42, 24.551], [0.398, 2.445, 19.143], [8.153, 7.649, 20.361], [3.154, 4.16, 22.542], [4.148, 4.079, 18.792], [1.908, 0.669, 24.13], [6.782, 7.601, 18.599], [4.344, 9.464, 20.905], [4.325, 2.433, 20.82], [7.042, 6.003, 20.67], [5.513, 9.426, 19.243], [0.76, 2.418, 24.552], [5.683, 4.165, 22.738], [2.901, 4.152, 20.426], [8.141, 4.157, 20.416], [4.578, 5.918, 23.02], [0.434, 4.165, 22.74], [6.022, 5.923, 24.543], [0.611, 2.729, 16.87], [9.579, 2.42, 20.81], [3.166, 7.67, 22.539], [5.682, 0.672, 22.738], [4.566, 2.419, 23.029], [9.552, 9.488, 20.797], [2.927, 0.693, 20.422], [4.289, 5.848, 20.868], [6.023, 9.416, 24.544], [7.816, 5.003, 16.062], [5.693, 7.669, 22.726], [9.655, 0.553, 15.279], [7.161, 0.67, 24.122], [6.811, 0.59, 18.724], [4.577, 9.419, 23.022], [0.353, 9.45, 19.239], [3.204, 2.42, 24.511], [2.884, 7.699, 20.432], [8.405, 4.159, 22.534], [5.604, 2.368, 19.095], [0.771, 5.921, 24.547], [1.806, 5.969, 20.663], [3.211, 9.421, 24.494], [7.032, 2.352, 20.617], [0.434, 0.672, 22.739], [3.153, 0.681, 22.544], [5.521, 5.922, 19.257], [1.449, 4.199, 18.965], [1.909, 4.165, 24.129], [8.454, 2.42, 24.502], [4.304, 7.736, 19.023], [0.445, 7.668, 22.73], [0.835, 8.246, 15.188], [8.417, 7.67, 22.529], [8.145, 0.692, 20.374], [0.35, 5.926, 19.222], [7.026, 9.372, 20.584], [0.77, 9.415, 24.546], [1.791, 2.416, 20.668], [9.435, 4.143, 18.788], [1.698, 3.187, 15.322], [9.191, 5.767, 13.241], [8.627, 0.578, 16.752], [9.517, 4.172, 16.69], [0.672, 10.109, 14.432], [8.597, 7.707, 15.858], [5.699, 2.822, 17.025], [9.493, 7.604, 18.865], [5.795, 8.029, 15.478], [1.44, 0.669, 18.917], [7.061, 10.304, 15.977], [10.103, 9.55, 17.293], [3.7, 0.669, 11.421], [6.666, 4.203, 19.047], [4.426, 4.178, 16.572], [1.824, 9.431, 20.701], [8.177, 3.3, 13.635], [5.225, 4.359, 14.96], [5.237, 5.804, 17.208], [8.316, 2.396, 16.584], [6.994, 3.411, 15.214], [10.229, 7.744, 16.554], [1.451, 7.738, 18.817], [6.883, 6.817, 16.505]]}, "structure_after_r2SCAN": {"cell_angstrom": [10.5, 10.5, 30.0], "elements": "O Si O O O O Si O O O Si O O O Si O O Si O Si O Si O O O Si O Si Si O Si Si O O O O Si O O O O O Si O O O O O Si Si Si Si O O O O O O O O Si O O Si Si Si O O Si O Si O Hf O O O Hf Hf Hf O O O Hf Hf O O O Hf Hf O O Hf O O O O Hf O O Hf Hf Hf O O O O O O Hf O Hf O O O O O Hf O Hf Hf O Hf O Hf O O O O O O Hf O Hf O O O O O Hf Hf O O O O Nb O Nb Sc Sc O O O O O O O O O Nb O O O O O Sc Nb O Sc", "tags": "101011110110010110111010100010111101110000100001001010100100000101101100222222211122122112121111122112221122211121212121212121212211221212111211111111111111111111111111", "positions_angstrom": [[4.877, 1.646, 13.594], [9.276, 6.598, 9.165], [1.292, 10.191, 10.436], [2.996, 5.014, 5.448], [4.51, 3.214, 11.568], [5.44, 7.776, 11.696], [9.645, 4.208, 13.135], [7.977, 8.002, 12.479], [1.563, 6.036, 7.179], [8.702, 6.268, 10.626], [0.165, 0.515, 11.311], [9.256, 2.443, 7.732], [2.486, 1.594, 9.172], [6.253, 9.784, 13.291], [8.118, 1.306, 7.621], [9.119, 0.725, 10.807], [4.02, 5.635, 12.416], [5.619, 5.34, 8.719], [2.33, 1.01, 14.49], [2.767, 0.327, 10.152], [6.463, 1.542, 11.469], [3.418, 9.474, 7.702], [3.68, 2.372, 15.868], [8.483, 7.932, 8.646], [4.68, 10.336, 15.379], [4.455, 5.193, 6.151], [5.246, 6.572, 5.788], [1.819, 4.564, 6.515], [6.092, 9.621, 14.903], [4.248, 5.209, 7.808], [3.935, 1.147, 14.814], [0.857, 3.469, 10.644], [2.63, 3.566, 13.393], [10.221, 4.109, 11.619], [0.328, 7.123, 9.111], [6.787, 5.685, 12.39], [6.643, 8.819, 12.043], [2.228, 4.286, 10.914], [0.644, 3.569, 9.019], [4.739, 2.2, 7.865], [10.146, 8.079, 6.737], [4.772, 8.794, 7.126], [8.221, 6.439, 12.158], [6.522, 4.073, 8.2], [7.016, 1.912, 6.587], [3.622, 9.763, 9.304], [6.17, 6.789, 8.246], [6.974, 9.684, 10.725], [5.922, 2.996, 7.109], [5.887, 7.631, 6.873], [7.508, 0.704, 10.531], [8.675, 8.676, 7.221], [0.156, 10.251, 12.7], [8.685, 10.321, 7.27], [0.891, 1.978, 11.285], [0.257, 4.085, 6.412], [2.465, 3.141, 7.036], [10.682, 3.972, 14.429], [2.119, 8.528, 7.555], [7.323, 1.287, 9.036], [10.026, 3.853, 7.866], [3.101, 0.407, 6.969], [5.366, 3.873, 5.849], [5.384, 6.153, 11.718], [0.922, 7.451, 7.618], [4.927, 1.715, 11.956], [2.745, 4.62, 15.897], [9.201, 5.213, 8.266], [3.337, 4.197, 12.079], [5.351, 5.454, 10.266], [3.167, 1.871, 7.717], [7.318, 8.254, 6.383], [10.237, 2.476, 22.678], [8.882, 9.48, 24.138], [3.632, 5.976, 24.148], [8.882, 5.976, 24.14], [10.25, 5.975, 22.671], [7.58, 4.224, 23.777], [10.25, 9.477, 22.67], [9.961, 5.973, 20.495], [4.724, 0.659, 18.587], [0.377, 5.913, 16.798], [2.335, 7.726, 23.778], [7.587, 7.727, 23.77], [9.794, 0.846, 18.42], [8.824, 0.74, 22.188], [6.432, 2.478, 24.206], [0.786, 2.492, 18.837], [8.568, 7.703, 20.014], [3.574, 4.218, 22.197], [4.518, 4.127, 18.489], [2.327, 0.728, 23.785], [7.183, 7.63, 18.269], [4.749, 9.524, 20.559], [4.734, 2.488, 20.485], [7.444, 6.062, 20.344], [5.918, 9.468, 18.896], [1.18, 2.476, 24.208], [6.103, 4.224, 22.393], [3.284, 4.207, 20.107], [8.508, 4.212, 20.094], [4.998, 5.976, 22.676], [0.854, 4.224, 22.395], [6.442, 5.981, 24.198], [0.811, 2.738, 16.668], [9.973, 2.451, 20.486], [3.586, 7.728, 22.194], [6.102, 0.73, 22.394], [4.985, 2.478, 22.685], [9.973, 9.531, 20.454], [3.337, 0.749, 20.073], [4.688, 5.907, 20.536], [6.443, 9.475, 24.2], [8.046, 5.01, 15.792], [6.112, 7.728, 22.382], [9.822, 0.768, 15.019], [7.58, 0.729, 23.777], [7.24, 0.628, 18.386], [4.997, 9.478, 22.678], [0.76, 9.526, 18.849], [3.623, 2.479, 24.166], [3.276, 7.76, 20.084], [8.824, 4.217, 22.189], [5.995, 2.421, 18.756], [1.19, 5.98, 24.202], [2.204, 6.034, 20.337], [3.631, 9.479, 24.15], [7.438, 2.397, 20.262], [0.854, 0.731, 22.394], [3.572, 0.74, 22.199], [5.913, 5.974, 18.933], [1.826, 4.251, 18.663], [2.329, 4.223, 23.784], [8.874, 2.478, 24.157], [4.7, 7.799, 18.688], [0.864, 7.727, 22.385], [1.12, 8.144, 14.829], [8.837, 7.728, 22.184], [8.549, 0.724, 20.062], [0.749, 5.981, 18.895], [7.423, 9.411, 20.248], [1.19, 9.474, 24.201], [2.198, 2.462, 20.348], [9.803, 4.203, 18.523], [1.905, 3.165, 15.119], [9.261, 5.801, 13.202], [8.882, 0.656, 16.524], [9.738, 4.211, 16.445], [0.845, 10.113, 14.438], [8.897, 7.784, 15.607], [5.967, 2.863, 16.715], [9.892, 7.724, 18.485], [6.027, 8.091, 15.299], [1.866, 0.742, 18.568], [7.297, 10.377, 15.739], [10.642, 9.632, 16.803], [3.765, 0.706, 11.402], [7.045, 4.26, 18.712], [4.653, 4.244, 16.309], [2.218, 9.491, 20.327], [8.403, 3.253, 13.449], [5.426, 4.36, 14.685], [5.538, 5.847, 16.909], [8.521, 2.454, 16.454], [7.187, 3.394, 14.988], [10.561, 7.728, 16.244], [1.848, 7.775, 18.468], [7.193, 6.849, 16.188]]}, "run_times": ["melt and quench of 2 cells with the learned potential PET-MAD, 64 runs (168 atoms): 2,104 to 5,550 s each on 4 vCPUs (AMD EPYC, Intel Xeon).", "r²SCAN relaxation, 128 runs (168 atoms): 101 to 1,248 s each on 16 vCPUs (AMD EPYC, Intel Xeon).", "HSE06 single point, 4 runs (168 atoms): 422 to 907 s each on 16 vCPUs (AMD EPYC, Intel Xeon)."]}